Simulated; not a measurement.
{"formula": "La2FeAlO6", "space_group": "R-3", "property": "band gap", "method": {"name": "HSE06, without phonons or spin–orbit coupling", "program": "dft", "known_error": "In our tests on 44 magnetic insulators of 3d metals, HSE06 missed the measured gap, mostly an edge of absorption, by 0.7 eV on average, and was usually too wide."}, "notes": ["Whether the gap is direct is judged in the zone of the magnetic cell, which is twice as large as the crystal's primitive cell and folds its bands.", "Excitations within a partly filled d shell can absorb light far below this gap.", "The remaining notes are on the crystal's structure and ground state.", "r²SCAN+U can choose the wrong magnetic order, or give one to a crystal that really has none."], "structure": {"cell": {"a": 5.491, "c": 13.294}, "sites": [["La", "6c", 0, 0, 0.2504], ["Fe", "3a", 0, 0, 0], ["Al", "3b", 0, 0, 0.5], ["O", "18f", 0.01, 0.4496, 0.2481]], "relaxed_in": "r²SCAN+U (U = 2.5 eV on Fe)", "starting_structure": "a calculated one, made by putting other elements into a structure from the Materials Project or the Crystallography Open Database and relaxing it with the learned potential PET-OMat"}, "values": {"band_gap_eV": 3.72, "gap_type": "direct", "least_direct_gap_eV": 3.72, "sizes_of_the_largest_moments_within_atomic_spheres_μB": {"Fe": 4.03, "O": 0.1}}, "ground_state": {"method": "r²SCAN+U", "program": "dft", "energy_above_hull_meV_per_atom": 21, "band_gap_eV": 2.67, "magnetic_order": "antiferromagnetic"}, "run_times": {"this_property": ["HSE06 single point with band energies (20 atoms, 32 k-points, bands at 1 k-point, spin-polarised): 51 s on 16 vCPUs (AMD EPYC)."]}}